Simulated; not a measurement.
{"formula": "SrIrGe3", "space_group": "I4mm", "property": "surface energy and work function", "of": {"face": "(1 0 1)", "terminations": ["half a plane of Sr, with Ge at 1.01 Å and Ir at 1.43 Å beneath it as cut", "half a plane of Sr, with Ge at 1.04 Å and Ge at 1.69 Å beneath it as cut"]}, "method": {"name": "r²SCAN on a slab", "program": "dft", "known_error": "In our r²SCAN tests, work functions were 0.2 eV too low on average and up to 0.7 (37 faces of 16 crystals), and five elements' mean surface energies within 21% of measurement; compounds' are untested."}, "notes": ["The surface stress is rough: in our test on one face of a metal, it went from 0.8 to 1.9 N/m with the mesh and the thickness.", "The cut leaves half of one plane on each side, and a face that ends in a whole plane can have very different values.", "The cut breaks 24.2 Sr–Ge (3.29 to 3.40 Å), 10.1 Sr–Ir (3.51 to 3.53 Å), 4.0 Ge–Ge (2.75 Å) and 4.0 Ir–Ge (2.47 Å) bonds per nm², for the two new faces together.", "The slab's two sides differ, so its energy and stress are their means, and any pair of numbers is in the order of the terminations.", "The slab is bare and stoichiometric. A learned potential (PET-OMat) chose its cut and starting positions, from which r²SCAN relaxed it, with its middle held. A reconstruction may have been missed, and no other thickness was tried.", "The values leave out spin–orbit coupling."], "structure": {"cell": {"a": 4.48, "c": 10.097}, "sites": [["Sr", "2a", 0, 0, 0], ["Ir", "2a", 0, 0, 0.3499], ["Ge", "2a", 0, 0, 0.5879], ["Ge", "4b", 0, 0.5, 0.2462]], "relaxed_in": "r²SCAN", "starting_structure": "a calculated one from the Materials Project", "slab": {"atoms": 40, "thickness_A": 16.4, "surface_cell": {"a": 5.96, "b": 8.7, "gamma": 107.3}}}, "values": {"mean_surface_energy_J_per_m2": 1.01, "work_function_eV": [2.98, 2.74], "mean_tensile_surface_stress_averaged_over_directions_N_per_m": 1.1, "outer_atoms_move_out_from_slab_middle_A": [{"Sr": -0.25}, {"Sr": -0.3}]}, "ground_state": {"method": "r²SCAN", "program": "dft", "energy_above_hull_meV_per_atom": 0, "magnetic_order": "none"}, "notes_on_the_results": {"notes": ["Another cut of this face gives 1.03 J/m², as the mean of its two sides."]}, "run_times": {"this_property": ["The learned potential PET-OMat, first guess at the structure, which DFT may not use (5 atoms): 13 s on 4 vCPUs (AMD EPYC).", "The learned potential PET-OMat, screening and relaxations of candidate slabs, 3 runs (at most 112 atoms): from 27 s (1 face) to 2.3 min (12 faces) on 16 vCPUs (AMD EPYC), summing to 3.4 min.", "r²SCAN relaxation in a fixed cell, 6 runs (cell with vacuum): from 14 s (15 atoms, 81 k-points, 4 steps) to 3.4 min (40 atoms, 35 k-points, 7 steps) on 16 vCPUs (AMD EPYC), summing to 7.6 min.", "r²SCAN single point, 8 runs: from 28 s (10 atoms, 1,053 k-points) to 2.5 min (40 atoms, 70 k-points, cell with vacuum) on 16 vCPUs (AMD EPYC), summing to 9.3 min.", "r²SCAN single point, 3 runs: from 29 s (5 atoms, 13×13×13 k-mesh) to 88 s (5 atoms, 2,704 k-points) on 4 vCPUs (AMD EPYC), summing to 2.9 min.", "Together these used 5.6 vCPU-hours.", "These runs were for 6 cuts of its faces together."]}}